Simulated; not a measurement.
{"formula": "Nb2Fe3Pt", "space_group": "P6_3/mmc", "property": "relaxed structure and formation energy", "method": {"name": "r²SCAN", "program": "dft", "known_error": "On magnetic metals in our tests, it missed measured formation enthalpies by 0.08 eV per atom and volumes by 2% on average. Its competing phases and elements may have used any of our builds. Put on one zero, their energies agreed within 0.13 meV per atom in nine of ten, but about one magnetic run in fifty ended in another state."}, "notes": ["A learned potential took the relaxation's first steps, and DFT finished it. No distortion of lower symmetry was looked for, except any that an order of spins or orbitals brings, so the crystal may be unstable against one.", "The values with spin–orbit coupling rest on a further run, with no atom moved and the spins started along c. All the others leave it out.", "The hull is built from a list of measured and predicted phases of these elements, in the same method. Most of those were relaxed by a learned potential and then loosely by DFT, which in a few left the potential's cell as it was.", "In our tests the cohesive energies of 22 transition metals missed by 0.4 eV per atom on average, and a compound carries its elements' errors in proportion.", "The states at the Fermi level are averaged over about 0.1 eV.", "The formation energy is relative to bcc Nb, ferromagnetic bcc Fe and fcc Pt.", "Our list of phases has no other structure of this formula, so none was compared.", "r²SCAN puts the magnetic metals Cr, Fe and Co too low in energy beside many of their compounds, so one that has been made can seem unstable, most of all where that element is among its competing phases. In our tests, the formation energies of CoSb, Co₂P, Zr₂Co, HfCo₂, FeGe, FeSi and Cr₃Si lay about 0.1 to 0.2 eV per atom above measured ones, but those of Pt's alloys with Cr or Fe (CrPt₃, FePt, FePt₃ and Fe₃Pt) lay about as far below.", "r²SCAN can give a metal moments that are too large, or that the real one lacks, and can choose the wrong order."], "values": {"formation_energy_eV_per_atom": -0.196, "energy_above_hull_meV_per_atom": 74, "cohesive_energy_eV_per_atom": 5.62, "band_gap_eV": 0.0, "states_at_fermi_level_per_eV_per_atom": 1.11, "unenhanced_sommerfeld_coefficient_mJ_per_K2_per_mol_of_atoms": 2.61, "density_g_per_cm3": 10.5, "volume_Å3_per_atom": 14.46, "magnetic_order": "antiferromagnetic", "kind_of_order_is_decided_in_this_method": true, "net_moment_μB_per_formula_unit": 0.0, "formation_energy_with_spin_orbit_eV_per_atom": -0.202, "band_gap_with_spin_orbit_eV": 0.0, "states_at_fermi_level_with_spin_orbit_per_eV_per_atom": 1.09, "dimensions_of_bonding": 3, "is_polar": false, "nearest_neighbours_Å": {"Fe–Fe": 2.36, "Fe–Pt": 2.54, "Nb–Fe": 2.87}, "neighbours": {"Nb": "9 Fe (3 at 2.87 and 6 at 2.94 Å), 3 Pt at 2.89 Å and 4 Nb (3 at 3.00 and 1 at 3.18 Å)", "Fe": "4 Fe (2 at 2.36 and 2 at 2.58 Å), 2 Pt at 2.54 Å and 6 Nb (2 at 2.87 and 4 at 2.94 Å) [icosahedron]", "Pt": "6 Fe at 2.54 Å and 6 Nb at 2.89 Å [icosahedron]"}, "lowest_mixture_of_other_formulas": [{"formula": "Fe", "share_of_atoms": 0.5}, {"formula": "Nb3Pt", "space_group": "Pm-3n", "share_of_atoms": 0.333, "formation_energy_eV_per_atom": -0.457, "structure_is_from": "the Materials Project"}, {"formula": "NbPt", "space_group": "P4/mmm", "share_of_atoms": 0.167, "formation_energy_eV_per_atom": -0.71, "structure_is_by_analogy": true}], "energy_above_that_mixture_meV_per_atom": 74}, "structure": {"cell": {"a": 4.934, "c": 8.23}, "sites": [["Nb", "4f", "1/3", "2/3", 0.0569], ["Fe", "6h", 0.8258, 0.6516, 0.25], ["Pt", "2a", 0, 0, 0]], "relaxed_in": "r²SCAN", "before_relaxation": {"source": "a calculated one from the Alexandria database", "space_group": "P6_3/mmc", "cell": {"a": 4.843, "c": 8.285}, "sites": [["Nb", "4f", "1/3", "2/3", 0.0723], ["Fe", "6h", 0.8265, 0.653, 0.25], ["Pt", "2a", 0, 0, 0]]}}, "run_times": {"relaxation_and_ground_state": ["The learned potential PET-OMat, first guess at the structure, which DFT may not use (12 atoms): 11 s on 4 vCPUs (AMD EPYC).", "r²SCAN single point (12 atoms, 75 k-points, spin-polarised): 1.9 min on 4 vCPUs (AMD EPYC).", "r²SCAN relaxation, 4 runs (spin-polarised): from 21 s (12 atoms, 320 k-points, 7 steps) to 67 s (24 atoms, 128 k-points, 7 steps) on 16 vCPUs (AMD EPYC), summing to 2.6 min.", "r²SCAN single point, 5 runs (12 atoms, light settings): from 8 s (245 k-points) to 17 s (294 k-points, spin-polarised) on 4 vCPUs (AMD EPYC), summing to 73 s.", "r²SCAN single point, 14 runs (spin-polarised): from 10 s (12 atoms, 245 k-points, light settings) to 74 s (24 atoms, 300 k-points) on 16 vCPUs, summing to 5.5 min.", "r²SCAN single point with band energies (12 atoms, 600 k-points, bands at 125 k-points, spin-polarised): 30 s on 16 vCPUs (AMD EPYC).", "r²SCAN single point with density of states (12 atoms, 144 k-points, 1,152-point k-mesh for the density of states, spin-polarised): 18 s on 16 vCPUs (AMD EPYC).", "r²SCAN+SOC single point with density of states (12 atoms, 144 k-points, 1,152-point k-mesh for the density of states): 48 s on 16 vCPUs (AMD EPYC).", "Together these used 2.8 vCPU-hours."]}}